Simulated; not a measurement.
{"formula": "NpPS4", "space_group": "I4_1/acd", "property": "altermagnetism and spin splitting", "method": {"name": "r²SCAN", "program": "dft", "known_error": "Its classing of a given order agreed with a second analysis for all 137 antiferromagnets in our tests, and r²SCAN overstated the largest splitting by 40% in the one metal that we set against photoemission (Yang et al., arXiv:2405.12575)."}, "notes": ["These values belong to the calculated collinear order, which may well not be the real one, and another order would have others.", "The remaining notes are on the crystal's structure and ground state.", "A partly filled 5f shell has several states in r²SCAN, and a calculation can end in one that is up to 0.1 eV per atom above the lowest, with another gap and another ranking of the magnetic orders.", "The moments on neptunium are the spins alone, without the orbital moment, which opposes the spin and is usually as large or larger. The real moments on neptunium, and their order, may be quite different, or they may vanish.", "r²SCAN puts the filled 5f levels of neptunium too high and the empty ones too low, so the real gap may be much wider than r²SCAN's.", "With spin–orbit coupling a gap in r²SCAN is usually too narrow, so it needn't be nearer the real one than the gap without.", "r²SCAN can choose the wrong magnetic order, or give one to a crystal that really has none."], "caution": "The crystal's structure or ground state is in some doubt; see the notes after the results.", "values": {"is_altermagnet": true, "largest_spin_moment_within_a_sphere_μB": 3.76, "wave_type": "d", "mean_splitting_in_the_top_1_eV_of_filled_states_eV": 0.003, "mean_splitting_in_the_bottom_1_eV_of_empty_states_eV": 0.013, "largest_splitting_in_those_filled_states_eV": 0.019, "is_clearly_below_other_sorts_of_order": false, "best_other_order_less_best_altermagnet_meV_per_magnetic_atom": null}, "structure": {"origin_choice": 2, "cell": {"a": 10.973, "c": 19.308}, "sites": [["Np", "8a", 0, 0.25, 0.375], ["Np", "8b", 0, 0.25, 0.125], ["P", "16e", 0.0369, 0, 0.25], ["S", "32g", 0.0666, 0.0026, 0.8376], ["S", "32g", 0.0922, 0.6146, 0.9976]], "relaxed_in": "r²SCAN", "starting_structure": "a measured one from the Crystallography Open Database"}, "ground_state": {"method": "r²SCAN", "program": "dft", "energy_above_hull_meV_per_atom": 0, "magnetic_order": "antiferromagnetic"}, "notes_on_the_results": {"notes": ["In the calculated order, spins are opposed in half of the Np1–Np2 pairs at 4.83 Å and in half at 5.49 Å. An element's sites are numbered as they come in the structure. The real crystal's pattern can be another.", "It is an altermagnet, of d-wave type. No translation or inversion takes one spin's atoms to the other's, but a fourfold screw rotation does. So the two spins' bands are split, with a sign that changes across two surfaces through Γ. Of the orders that were searched, the best that isn't an altermagnet came out no higher than it. An order that alternates from cell to cell is no altermagnet. For each of the 3 distinct ways to double the cell, the one that is most like this order was also run, with no atom moved from this order's own relaxed structure. The lowest of those, which alternates across the (101) planes, lies within 0.5 meV per Np of it, which is too close to rank.", "The splittings leave out spin–orbit coupling, and are between each band and the same band of the other spin at its k-point. A mean splitting is over a mesh of 251 k-points that is skewed to keep off the planes where symmetry allows no splitting. The largest splitting found in the top 1 eV of the filled states is 0.019 eV, between −0.15 and −0.13 eV from the valence top, at a point near k = (0.43, 0.43, 0). Bands are paired in order of energy, which understates a splitting where they cross. Here k is in the reciprocal axes of the conventional cell.", "The remaining notes are on the crystal's structure and ground state.", "In its magnetic order, a distortion shifts atoms by up to 0.04 Å, which is averaged out in the structure that is given.", "The ground state's band edges weren't searched for again with spin–orbit coupling, so its gap with that may be too wide."]}, "run_times": {"this_property": ["r²SCAN single point with band energies (48 atoms, 32 k-points, bands at 125 k-points, spin-polarised): 25 min on 16 vCPUs (AMD EPYC).", "r²SCAN single point, 4 runs (spin-polarised): from 11 min (48 atoms, 32 k-points) to 56 min (96 atoms, 16 k-points) on 16 vCPUs (AMD EPYC), summing to 2.5 h.", "Together these used 46 vCPU-hours."]}}